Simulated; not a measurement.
{"formula": "NaCuCrSe3", "space_group": "P2_1/m", "property": "plasma frequency and Fermi velocity", "method": {"name": "r²SCAN", "program": "The DFT code and BoltzTraP2 26.3.1", "known_error": "In our tests on 28 metals, its plasma frequencies missed the measured ones by 13% in the median and were mostly too high, most of all in the magnets Fe and FeSn, at 1.7 and 2.6 times the measured."}, "notes": ["BoltzTraP2 interpolated the bands from 1656 irreducible k-points. The sums over the Fermi surface are at 300 K, without spin–orbit coupling. The plasma frequency is Drude's, unscreened. All electrons are taken to have one mean free path λ, which isn't calculated. Correlations that make electrons heavier are left out.", "These are the figures of the magnetic order that is given, and can change much with that order.", "The remaining notes are on the crystal's structure and ground state.", "Without a U, r²SCAN can turn an insulating sulfide or selenide with moments into a metal, as r²SCAN did GaV₄S₈ in our tests, though most such metals had no gap in HSE06 either.", "r²SCAN can give a metal moments that are too large, or that the real one lacks, and can choose the wrong order."], "caution": "The crystal's structure or ground state is in some doubt; see the notes after the results.", "values": {"plasma_frequency_eV": 1.99, "rms_fermi_velocity_1e5_m_per_s": 3.38, "resistivity_times_mean_free_path_1e-16_ohm_m2": 44.1, "lowest_plasma_frequency_eV": 0.38, "highest_plasma_frequency_eV": 2.98, "resistivity_times_mean_free_path_along_best_axis_1e-16_ohm_m2": 19.2, "resistivity_times_mean_free_path_along_worst_axis_1e-16_ohm_m2": 877, "spin_polarisation_of_current_percent": -8}, "structure": {"cell": {"a": 7.958, "b": 3.694, "c": 8.995, "beta": 109.14}, "sites": [["Na", "2e", 0.2109, 0.25, 0.2441], ["Cu", "2e", 0.0805, 0.25, 0.5972], ["Cr", "2e", 0.6762, 0.25, 0.1541], ["Se", "2e", 0.1127, 0.25, 0.8675], ["Se", "2e", 0.5474, 0.25, 0.856], ["Se", "2e", 0.7566, 0.25, 0.459]], "relaxed_in": "r²SCAN", "starting_structure": "a calculated one from the Alexandria database"}, "ground_state": {"method": "r²SCAN", "program": "dft", "energy_above_hull_meV_per_atom": 37, "magnetic_order": "ferromagnetic", "kind_of_order_is_decided_in_this_method": false}, "notes_on_the_results": {"notes": ["The plasma frequency is 2.98 eV along b, 1.69 along [101] and 0.38 at 8° from [10−1], with a root mean square of 1.99.", "The resistivity times λ is 19.2 × 10⁻¹⁶ Ω m² along b, 67.7 along [101] and 877 at 9° from [10−1], with a harmonic mean of 44.1.", "The mean plasma frequency is 1.35 eV for the majority spin and 1.46 eV for the minority spin, which add in squares. In these sums the two spins have 0.17 and 0.10 states per eV and atom, with root-mean-square velocities of 2.90 and 4.06 × 10⁵ m/s. With one relaxation time, the current's spin polarisation is 8%, in favour of the minority spin.", "The remaining notes are on the crystal's structure and ground state.", "The magnetic order is undecided, since the lowest states are too close to rank with confidence."]}, "run_times": {"this_property": ["r²SCAN single point with band energies, 10 runs (12 atoms, 360 k-points, spin-polarised): from 48 s (bands at 225 k-points) to 2.1 min (bands at 552 k-points) on 16 vCPUs (Intel Xeon), summing to 13 min.", "BoltzTraP2, band interpolation and Boltzmann transport, 4 runs (12 atoms, 11 bands): from 3 s (95 irreducible k-points) to 12 s (1,656 irreducible k-points) on 4 vCPUs (AMD EPYC), summing to 23 s.", "Together these used 3.6 vCPU-hours."]}}